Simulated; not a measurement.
{"formula": "Sc6Pd5Ge", "space_group": "P2/m", "property": "optical response and colour of a metal", "method": {"name": "r²SCAN", "program": "dft", "known_error": "In our tests on 21 metals, its reflectance near 633 nm missed the measured one by 4 percentage points in the median, but by 19 to 28 in copper, TiN and AuAl₂, and in an earlier test by 38 in VN."}, "notes": ["The spectrum is that of independent particles, without local fields or spin–orbit coupling. The free electrons' damping isn't calculated, but taken as 0.1 eV. The transitions between bands are smeared by 0.1 eV, and their lifetimes, which would smooth peaks and dips, are left out.", "A reflectance is a flat surface's at normal incidence, and the colour is that of its mirror reflection in daylight. They and ε are means over polarisations. The film is free-standing and has that mean ε, and the sunlight is AM1.5G. The sphere is far smaller than the wavelength, and a value for a range is a mean over photon energy. The dip is the lowest clear local minimum from 390 to 750 nm, and its place is only rough.", "The lowest plasmon is taken as the first energy at which ε₁ rises through zero with an ε₂ under 2, or under 5 if that zero is sharp. The strongest peak of energy loss can lie far higher. Over 8 eV ε₁ often grazes zero, so the plasmon can be many eV wide, and another zero could have counted. Its energy hasn't been tested against measurement."], "values": {"unscreened_plasma_energy_of_free_electrons_eV": 4.09, "least_unscreened_plasma_energy_over_polarisations_eV": 3.85, "polarisation_of_plasmon_and_onset": "in the direction in which the crystal conducts best", "lowest_plasmon_eV": 12.08, "interband_onset_eV": null, "reflectance_percent": {"450 nm": 26, "550 nm": 36, "633 nm": 53, "650 nm": 55}, "permittivity_at_633_nm": {"ε1": -4.1, "ε2": 7.1}, "dip_in_reflectance": {"wavelength_nm": 440, "reflectance_percent": 26}, "interband_ε2": {"0.5 eV": 96, "0.75 eV": 41, "1 eV": 21, "1.25 eV": 11, "1.5 eV": 9.2, "2 eV": 6.7, "3 eV": 5.9, "5 eV": 15}, "plasmonic_quality_−ε1/ε2_at_633_nm": 0.57, "colour_CIELAB": {"L*": 68, "a*": 11, "b*": 17, "C*": 20}, "sunlight_absorbed_by_an_opaque_piece_percent": 41, "daylight_through_a_10_nm_film_percent": 55, "width_of_hyperbolic_range_eV": 0.0, "absorption_of_a_small_sphere_in_water_um2_per_um3": {"400 to 700 nm": 26, "700 to 1350 nm": 7.6}, "mean_interband_ε2_from_800_to_2500_nm": 29}, "structure": {"cell": {"a": 4.672, "b": 6.585, "c": 7.397, "beta": 108.06}, "sites": [["Sc", "2i", 0, 0.2486, 0], ["Sc", "4o", 0.3323, 0.2488, 0.6658], ["Pd", "1d", 0.5, 0, 0], ["Pd", "2m", 0.1652, 0, 0.3304], ["Pd", "2n", 0.1721, 0.5, 0.3414], ["Ge", "1e", 0.5, 0.5, 0]], "relaxed_in": "r²SCAN", "starting_structure": "a guess, made by putting other elements into a known structure and scaling its cell"}, "ground_state": {"method": "r²SCAN", "program": "dft", "energy_above_hull_meV_per_atom": 28, "magnetic_order": "none"}, "notes_on_the_results": {"notes": ["The free electrons' plasma energy is 4.09 eV (4.3 at 21° from a, 4.1 along b and 3.9 at 39° from c). The plasmon is given for light polarised in the direction in which the crystal conducts best. That polarisation's ε₁ first rises through zero at 2.33 eV, but with an ε₂ of 5.1 that is too damped to count as a plasmon. The lowest zero that is sharp, or has little loss, is the plasmon at 12.08 eV.", "Up to 8 eV, the mean ε₂ of the transitions between bands has a local peak of 16 at 4.8 eV. For light polarised in the direction in which the crystal conducts best, the ε₂ of the transitions between bands is already over 1 at 0.3 eV, the lowest energy that is looked at, so no onset is given. A clear window, in which it stays under 1 just above the plasmon, is looked for only where the plasmon lies under 5 eV.", "At 633 nm, depending on the polarisation, the reflectance runs from 51 to 54%, a contrast of 4 points by the unrounded values.", "Between 0.5 and 5 eV, a small sphere of it in water absorbs with its most prominent peak at 2.17 eV, where its cross-section for each volume is 35 μm² per μm³ and ε is −1.9 + 5.6i for the polarisation that absorbs most. The sphere's plasmon needs ε₁ near −3.5 and a small ε₂.", "From 2.27 eV to 2.36 eV, ε₁ is negative for one polarisation and positive for another, and that is the widest of several such stretches. But to count as hyperbolic it has to be larger in size than ε₂ in both, and no such range is 0.05 eV wide. Within that stretch it comes nearest at 2.31 eV, where ε is −0.56 + 6.4i along b and 0.51 + 5.1i nearly perpendicular to the ab plane.", "The remaining notes are on the crystal's structure and ground state.", "The crystal's structure is within 0.1 Å of space group Cmmm."]}, "run_times": {"this_property": ["r²SCAN single point with independent-particle optics (12 atoms, 270 k-points, 135-point k-mesh for the optics, 206 bands, k·p interpolation between the k-points): 65 s on 16 vCPUs (Intel Xeon)."]}}